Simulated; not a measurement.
{"title": "On α-cristobalite SiO₂(101) with 4.9 F per nm², TiBr₄ hands one Br to one Si atom, and leaves with one of the surface's halogen atoms", "sort": "barrier of a ligand exchange", "process": "A model of a step in thermal atomic layer etching. Materials and reagents are varied systematically, so this pair needn't be a known or workable etch.", "equation": "F* + TiBr₄ → Br* + TiFBr₃", "notation": "A star marks what is bound to the surface. Each gas is the one written molecule, though some would condense or form dimers, as those of Al and Ga do strongly.", "surface": "α-cristobalite SiO₂(101) with 4.9 F per nm². The reacting atom is one of the top Si atoms, chosen for its bonds to F. It starts with 3 O and 1 F as neighbours, of which 1 F is terminal. Only paths that hand the ligand to that atom were searched.", "series": [{"series": "On fluorides and fluorinated surfaces, TiBr₄ hands one Br to a metal atom, and leaves with one of the surface's halogen atoms", "what_changes": "the surface", "here": "α-cristobalite SiO₂(101) with 4.9 F per nm²"}, {"series": "On α-cristobalite SiO₂(101) with 4.9 F per nm², a reagent hands one Br to one Si atom, and leaves with one of the surface's halogen atoms", "what_changes": "the reagent", "here": "TiBr₄"}], "method": {"slab": "The slab was cut from the bulk crystal, with two sheets of tetrahedra. Its lowest layers are held at the bulk's places, and their cut bonds are capped with H. Its top was annealed with the learned potential PET-MAD-S 1.6, and r²SCAN+rVV10 then chose among several forms. For this record DFT relaxed all but the 40 held atoms of the slab's 104 (Si₃₂H₈O₅₆F₈), in a periodic cell of 12.86 by 12.86 Å at 99° (1.63 nm²) that is 25 Å high.", "dft": "Plane-wave PAW DFT, with a cutoff of 570 eV (around which the plane waves fade out), the Γ point alone, Gaussian smearing of 0.02 eV and a dipole correction. Each gas is one molecule in a box, at the same cutoff. Structures were converged on r²SCAN+rVV10's own forces, to 0.03 eV/Å unless a doubt says otherwise, by our optimiser, in which a learned potential only chooses the next point. Each energy is then a single point with a search for lower electronic states, magnetic ones included. The values in HSE06-D3(BJ), rev-vdW-DF2, RPBE and ωB97M-V are such single points on r²SCAN+rVV10's structures, and not those methods' own minima or saddles. RPBE has no dispersion term, so can put a state that dispersion binds, as it does a large adsorbed molecule, far too high.", "search": "Paths were searched with the potential PET-MAD (PET-MAD-S 1.6, learned from r²SCAN without spin), with D3(BJ) added. From 4 choices of reacting atoms it relaxed 200 poses with the bonds half made, tried to climb from 12 of them to saddles, and drove the bonds from 20 other starts, and found 31 paths, repeats included. 3 of the lowest paths were then tried in DFT. The record gives one that runs downhill from the gas if there is one, and otherwise the lowest, preferring those without side reactions. Each saddle has a negative curvature in DFT, and was followed down on both sides. A lower path, or another reaction altogether, may exist. Any barrier between the gas and the path's start wasn't searched for in DFT. Where a path's products lie above its saddle, it was ranked mostly by their energy in the potential. The potential also searched for deeper bound states, from about 30 starts in which the ligand had already passed. By the potential, none was deep enough for its rise to the products to exceed the path's largest.", "zero_point_terms": "They are harmonic, from the vibrations of 10 atoms at and around the reacting bonds, with all the others held.", "warnings": "The optimiser's points go through the program's interface for dynamics, which can warn of a trajectory's energy whenever the search jumps to an unrelated structure. A real change of electronic state at a given structure shows against its single point, and is then listed as a doubt."}, "known_errors": ["This sort missed our check against the temperatures at which chlorosilanes begin to exchange Cl for F on fluoride powders, which tests only an order. Over 14 cases, the path's highest point over the free reagent in r²SCAN+rVV10 put 16 of 22 like pairs (73%) in the measured order, where the mark was 75% and chance gives 50%. No other reagent or sort of surface was tested. Si(CH₃)₄, which doesn't react, lay above SiCl₄ on 5 of the 5 fluorides that have both values, where the mark was 5 of 6. No single step's measured barrier was found.", "A search with twice the effort and another seed led DFT to a highest saddle or a product over 0.1 eV lower in 8 of 28 repeated cases (by up to 1.19 eV), and to another sort of outcome in 3. On bare oxides alone, it found a lower one in 4 of 7. A finer k-mesh changed 14 cases' energies by 0.003 eV on average (0.4% of their mean size), and by at most 0.01.", "Molecules and crystals passed our check of the changes between like cases, against measured or tabulated enthalpies, which include the vibrations that these energies lack. r²SCAN+rVV10's mean errors, with their shares of the enthalpies' mean size, were 0.17 eV (5%) for 19 sublimations of halides, 0.10 eV (9%) for 13 gaseous dimers and adducts, 0.31 eV (33%) for 9 gas reactions that each exchange two to four F for Cl (half of it from InF₃ alone) and 0.33 eV (35%) for 4 reactions that form gaseous acetylacetonates. In the first two groups its values mostly lie above the enthalpies. On r²SCAN+rVV10's structures the four shares were 4, 8, 50 and 52% in HSE06-D3(BJ); 11, 10, 39 and 46% in rev-vdW-DF2; 43, 42, 41 and 53% in RPBE; 4, 5, 35 and 24% in ωB97M-V.", "Energies are electronic ones, extrapolated to no smearing, with no zero-point, thermal or entropy terms and no spin–orbit coupling. They hold for this slab and coverage, and the slab's size wasn't varied for this case."], "reacting_bonds": {"site_and_mechanism": "Ti goes to a terminal F of the same Si atom", "bonds_to_form": ["Br109–Si82", "Ti105–F102"], "bonds_to_break": ["Ti105–Br109"], "bonds_free_to_break_or_stay": ["F102–Si82"]}, "outcome": "One saddle was found on the path.", "values": [{"quantity": "barrier", "definition": "The energy of the saddle less that of the path's start.", "eV": {"r²SCAN+rVV10": 1.32, "HSE06-D3(BJ)": 1.33, "rev-vdW-DF2": 1.31, "RPBE": 1.65, "ωB97M-V": 1.33}, "agreement": "The slab's 4 methods with dispersion span 0.02 eV, or 2% of r²SCAN+rVV10's value.", "zero_point_term_to_add_eV": {"r²SCAN+rVV10": -0.02}}, {"quantity": "saddle's energy from the gas", "definition": "The energy of the saddle less that of the reactants apart. It's negative where the saddle lies below the gas's level.", "eV": {"r²SCAN+rVV10": 0.94, "HSE06-D3(BJ)": 0.83, "rev-vdW-DF2": 1.01, "RPBE": 1.89, "ωB97M-V": 0.93}, "agreement": "The slab's 4 methods with dispersion agree on the sign, and span 0.18 eV, or 19% of r²SCAN+rVV10's value. RPBE, without dispersion, has the same sign as r²SCAN+rVV10.", "zero_point_term_to_add_eV": {"r²SCAN+rVV10": -0.01}}, {"quantity": "reverse barrier", "definition": "The energy of the saddle less that of the path's end.", "eV": {"r²SCAN+rVV10": 0.99, "HSE06-D3(BJ)": 1.05, "rev-vdW-DF2": 1.0, "RPBE": 1.26, "ωB97M-V": 1.06}, "agreement": "The slab's 4 methods with dispersion span 0.07 eV, or 7% of r²SCAN+rVV10's value.", "zero_point_term_to_add_eV": {"r²SCAN+rVV10": 0.0}}, {"quantity": "largest rise", "definition": "Each method's own largest rise from one state to a later one, between the reactants and the products, among the states that it calculated. In r²SCAN+rVV10 it's from the path's start to the saddle.", "eV": {"r²SCAN+rVV10": 1.32, "HSE06-D3(BJ)": 1.33, "rev-vdW-DF2": 1.31, "RPBE": 1.89, "ωB97M-V": 1.33}, "agreement": "The slab's 4 methods with dispersion span 0.02 eV, or 2% of r²SCAN+rVV10's value.", "zero_point_term_to_add_eV": {"r²SCAN+rVV10": -0.02}}, {"quantity": "adsorption energy", "definition": "The energy of the path's start less that of the reactants apart. It's negative where the gas binds, before it reacts. Only places near the reacting sites were searched.", "eV": {"r²SCAN+rVV10": -0.38, "HSE06-D3(BJ)": -0.5, "rev-vdW-DF2": -0.3, "RPBE": 0.24, "ωB97M-V": -0.4}, "agreement": "The slab's 4 methods with dispersion agree on the sign, and span 0.20 eV, or 53% of r²SCAN+rVV10's value. RPBE, without dispersion, has the opposite sign to r²SCAN+rVV10.", "zero_point_term_to_add_eV": {"r²SCAN+rVV10": 0.01}}, {"quantity": "reaction energy", "definition": "The energy of the products apart less that of the reactants apart. It's negative where the step releases energy. The surface after was relaxed from this path's end, and may not be in its lowest form.", "eV": {"r²SCAN+rVV10": 0.44, "HSE06-D3(BJ)": 0.37, "rev-vdW-DF2": 0.38, "RPBE": 0.39, "ωB97M-V": 0.35}, "agreement": "The slab's 4 methods with dispersion agree on the sign, and span 0.09 eV, or 20% of r²SCAN+rVV10's value. RPBE, without dispersion, has the same sign as r²SCAN+rVV10.", "zero_point_term_to_add_eV": {"r²SCAN+rVV10": -0.02}}, {"quantity": "reaction energy before anything leaves", "definition": "The energy of the path's end less that of the reactants apart.", "eV": {"r²SCAN+rVV10": -0.04, "HSE06-D3(BJ)": -0.22, "rev-vdW-DF2": 0.01, "RPBE": 0.64, "ωB97M-V": -0.13}, "agreement": "The slab's 4 methods with dispersion lie on both sides of zero, and span 0.23 eV. RPBE, without dispersion, has the opposite sign to r²SCAN+rVV10.", "zero_point_term_to_add_eV": {"r²SCAN+rVV10": -0.01}}, {"quantity": "desorption energy of what leaves", "definition": "The energy of the products apart less that of the path's end. It includes the surface's relaxation afterwards, and no barrier to it was searched for.", "eV": {"r²SCAN+rVV10": 0.48, "HSE06-D3(BJ)": 0.59, "rev-vdW-DF2": 0.37, "RPBE": -0.25, "ωB97M-V": 0.48}, "agreement": "The slab's 4 methods with dispersion agree on the sign, and span 0.22 eV, or 46% of r²SCAN+rVV10's value. RPBE, without dispersion, has the opposite sign to r²SCAN+rVV10.", "zero_point_term_to_add_eV": {"r²SCAN+rVV10": -0.01}}], "rate_constants": {"about": "log₁₀ of rates in s⁻¹ over one saddle at one site, by harmonic transition-state theory. Each takes its method's energies, and r²SCAN+rVV10's quantum vibrations of the atoms that the zero-point terms cover, with those under 50 cm⁻¹ raised to that. The spread is that of the methods with dispersion. It isn't the whole error, since tunnelling, other paths, anharmonic motion and the other atoms' entropy are left out. None is given where a barrier is too low for the theory, or from a molecule that the method binds by under 3kT. They haven't been checked against measurements, and aren't rates of growth or etching.", "tables": [{"of": "From the gas over the saddle. It's for a free site and an ideal gas at 1 Torr, and holds while adsorbed molecules mostly desorb again. None is given where they would mostly fill the site.", "rates": [{"celsius": 150, "log10_per_second": {"r²SCAN+rVV10": -12.0, "HSE06-D3(BJ)": -10.6, "rev-vdW-DF2": -12.8, "RPBE": -23.3, "ωB97M-V": -11.8}, "spread_in_decades": 2.2}, {"celsius": 250, "log10_per_second": {"r²SCAN+rVV10": -9.7, "HSE06-D3(BJ)": -8.6, "rev-vdW-DF2": -10.3, "RPBE": -18.8, "ωB97M-V": -9.6}, "spread_in_decades": 1.7}, {"celsius": 350, "log10_per_second": {"r²SCAN+rVV10": -8.1, "HSE06-D3(BJ)": -7.2, "rev-vdW-DF2": -8.6, "RPBE": -15.8, "ωB97M-V": -8.0}, "spread_in_decades": 1.4}]}, {"of": "From the path's start over the saddle. The molecule can desorb instead, so this doesn't rank gases by how readily they react.", "rates": [{"celsius": 150, "log10_per_second": {"r²SCAN+rVV10": -3.7, "HSE06-D3(BJ)": -3.8, "rev-vdW-DF2": -3.5, "RPBE": null, "ωB97M-V": -3.8}, "spread_in_decades": 0.3}, {"celsius": 250, "log10_per_second": {"r²SCAN+rVV10": -0.8, "HSE06-D3(BJ)": -0.8, "rev-vdW-DF2": -0.6, "RPBE": null, "ωB97M-V": -0.8}, "spread_in_decades": 0.2}, {"celsius": 350, "log10_per_second": {"r²SCAN+rVV10": 1.2, "HSE06-D3(BJ)": 1.2, "rev-vdW-DF2": 1.4, "RPBE": null, "ωB97M-V": 1.2}, "spread_in_decades": 0.2}]}, {"of": "Backwards from the path's end over the saddle. The molecule can desorb instead, so this doesn't rank gases by how readily they react.", "rates": [{"celsius": 150, "log10_per_second": {"r²SCAN+rVV10": -0.3, "HSE06-D3(BJ)": -1.0, "rev-vdW-DF2": -0.4, "RPBE": null, "ωB97M-V": -1.2}, "spread_in_decades": 0.9}, {"celsius": 250, "log10_per_second": {"r²SCAN+rVV10": 2.0, "HSE06-D3(BJ)": 1.3, "rev-vdW-DF2": 1.8, "RPBE": null, "ωB97M-V": 1.2}, "spread_in_decades": 0.8}, {"celsius": 350, "log10_per_second": {"r²SCAN+rVV10": 3.5, "HSE06-D3(BJ)": 3.0, "rev-vdW-DF2": 3.4, "RPBE": null, "ωB97M-V": 2.9}, "spread_in_decades": 0.6}]}]}, "states": {"about": "All of these are r²SCAN+rVV10's, unless a key names another method. An atom's number is its place in the cell, and a bonded neighbour is any atom within about 1.3 times the sum of the covalent radii, which at a saddle can be a mere contact. Energies count from the surface before the step, with any arriving gas far away. An imaginary wavenumber is from DFT's curvature along a direction that the optimiser's model gave, so its size is a lower limit. A slab's gap and edges are those of the whole thin slab at its k-points, surface states and underside included, so they aren't the material's own. Where a molecule has no bound empty level, its LUMO is a state of its box. The dipole is the whole cell's, and is positive where its positive end is on top.", "in_order": [{"state": "the surface before the step", "is": "a minimum", "lengths_Å": {"F102–Si82": 1.57}, "bonded_neighbours_Å": {"Si82": "F102 1.57, O86 1.61, O80 1.61, O58 1.62", "F102": "Si82 1.57"}, "bader_charges_e": {"Si82": 3.37, "F102": -0.86}, "gap_eV": {"r²SCAN+rVV10": 7.07, "HSE06-D3(BJ)": 8.23}, "band_edges_from_the_vacuum_eV": {"r²SCAN+rVV10": {"highest_filled": -9.39, "lowest_empty": -2.32}, "HSE06-D3(BJ)": {"highest_filled": -10.29, "lowest_empty": -2.06}}, "dipole_e_Å": -1.07}, {"state": "the arriving gas", "is": "a molecule of TiBr₄", "lengths_Å": {"Ti105–Br109": 2.32}, "bonded_neighbours_Å": {"Ti105": "Br107 2.32, Br108 2.32, Br109 2.32, Br106 2.32", "Br109": "Ti105 2.32"}, "bader_charges_e": {"Ti105": 1.87, "Br109": -0.47}, "homo_lumo_gap_eV": {"r²SCAN+rVV10": 3.4, "HSE06-D3(BJ)": 4.3}}, {"state": "the path's start", "is": "a minimum", "energy_eV": -0.38, "lengths_Å": {"Br109–Si82": 3.82, "Ti105–F102": 3.44, "Ti105–Br109": 2.34, "F102–Si82": 1.57}, "bonded_neighbours_Å": {"Si82": "F102 1.57, O86 1.60, O80 1.61, O58 1.61", "F102": "Si82 1.57", "Ti105": "Br107 2.31, Br108 2.32, Br106 2.33, Br109 2.34", "Br109": "Ti105 2.34"}, "bader_charges_e": {"Si82": 3.37, "F102": -0.87, "Ti105": 1.87, "Br109": -0.47, "sum over the atoms from the gas": 0.04}, "gap_eV": {"r²SCAN+rVV10": 3.33, "HSE06-D3(BJ)": 4.24}, "dipole_e_Å": -0.96}, {"state": "the saddle", "is": "a saddle", "energy_eV": 0.94, "lengths_Å": {"Br109–Si82": 2.32, "Ti105–F102": 1.9, "Ti105–Br109": 2.73, "F102–Si82": 2.02}, "angles_deg": {"Ti105–Br109–Si82": 86, "F102–Si82–Br109": 75, "Br109–Ti105–F102": 68, "Si82–F102–Ti105": 124}, "imaginary_wavenumber_per_cm": 52, "bonded_neighbours_Å": {"Si82": "O86 1.62, O58 1.63, O80 1.64, F102 2.02, Br109 2.32", "F102": "Ti105 1.90, Si82 2.02", "Ti105": "F102 1.90, Br107 2.30, Br106 2.34, Br108 2.35, Br109 2.73", "Br109": "Si82 2.32, Ti105 2.73"}, "bader_charges_e": {"Si82": 3.26, "F102": -0.77, "Ti105": 1.98, "Br109": -0.63}, "gap_eV": {"r²SCAN+rVV10": 2.88, "HSE06-D3(BJ)": 3.77}, "dipole_e_Å": -0.78}, {"state": "the path's end", "is": "a minimum", "energy_eV": -0.04, "lengths_Å": {"Br109–Si82": 2.18, "Ti105–F102": 1.75, "Ti105–Br109": 4.5, "F102–Si82": 3.87}, "bonded_neighbours_Å": {"Si82": "O86 1.61, O80 1.62, O58 1.62, Br109 2.18", "F102": "Ti105 1.75", "Ti105": "F102 1.75, Br107 2.32, Br108 2.32, Br106 2.32", "Br109": "Si82 2.18"}, "bader_charges_e": {"Si82": 3.25, "F102": -0.63, "Ti105": 2.01, "Br109": -0.72}, "gap_eV": {"r²SCAN+rVV10": 3.42, "HSE06-D3(BJ)": 4.32}, "dipole_e_Å": -0.85}, {"state": "the surface after the step", "is": "a minimum", "lengths_Å": {"Br109–Si82": 2.17}, "bonded_neighbours_Å": {"Si82": "O86 1.61, O80 1.62, O58 1.62, Br109 2.17", "Br109": "Si82 2.17"}, "bader_charges_e": {"Si82": 3.25, "Br109": -0.71}, "gap_eV": {"r²SCAN+rVV10": 6.19, "HSE06-D3(BJ)": 7.05}, "band_edges_from_the_vacuum_eV": {"r²SCAN+rVV10": {"highest_filled": -8.4, "lowest_empty": -2.21}, "HSE06-D3(BJ)": {"highest_filled": -8.99, "lowest_empty": -1.95}}, "dipole_e_Å": -0.97}, {"state": "the leaving gas", "is": "a molecule of TiBr₃F", "lengths_Å": {"Ti105–F102": 1.74}, "bonded_neighbours_Å": {"F102": "Ti105 1.74", "Ti105": "F102 1.74, Br106 2.32, Br108 2.32, Br107 2.32"}, "bader_charges_e": {"F102": -0.59, "Ti105": 2.02}, "homo_lumo_gap_eV": {"r²SCAN+rVV10": 3.48, "HSE06-D3(BJ)": 4.38}}]}, "structures": {"about": "Positions in Å of the reacting groups and the atoms that hold them, with the vacuum along +z. The minima and saddles are r²SCAN+rVV10's. The slab is periodic in its plane, so two bonded atoms may be printed a cell apart.", "the path's start": "O58 3.64 1.51 11.71; O80 2.17 3.56 12.39; Si82 3.48 2.72 12.78; O86 4.78 3.66 12.80; F102 3.30 2.11 14.21; Ti105 4.79 3.71 16.87; Br106 6.51 2.74 15.63; Br107 3.36 2.07 17.65; Br108 5.72 4.80 18.69; Br109 3.61 5.28 15.61", "the saddle": "O58 3.72 1.44 11.92; O80 2.38 3.55 12.29; Si82 3.62 2.70 12.95; O86 4.85 3.74 12.89; F102 4.86 1.63 14.14; Ti105 4.97 1.86 16.02; Br106 7.29 2.18 15.87; Br107 4.61 -0.25 16.86; Br108 4.49 3.35 17.77; Br109 2.55 2.65 15.01", "the path's end": "O58 3.70 1.54 11.74; O80 2.25 3.60 12.38; Si82 3.54 2.73 12.83; O86 4.84 3.68 12.84; F102 7.07 2.33 14.36; Ti105 7.52 2.74 16.01; Br106 9.83 2.60 16.19; Br107 6.54 1.18 17.42; Br108 6.72 4.87 16.50; Br109 3.25 1.91 14.82"}, "run_times": ["search for a molecule's low forms with the learned potential OrbMol-v2, 2 runs (5 atoms): 10 to 13 s each on 8 vCPUs (AMD EPYC, Intel Xeon).", "search for the step's paths with the learned potential PET-MAD and D3(BJ) (109 atoms): 2,831 s on 16 vCPUs (AMD EPYC).", "r²SCAN+rVV10 relaxation, with the learned potential PET-MAD choosing the steps, 7 runs (104 to 109 atoms): 36 to 172 s each on 16 vCPUs (AMD EPYC, Intel Xeon).", "r²SCAN+rVV10 single point, with a search for lower electronic states, 10 runs (104 to 109 atoms): 45 to 187 s each on 16 vCPUs (AMD EPYC, AMD EPYC 9755, Intel Xeon, Intel Xeon 6975P-C).", "r²SCAN+rVV10 relaxation of a molecule in the DFT code, with the learned potential PET-MAD choosing the steps, 3 runs (5 atoms): 19 to 27 s each on 8 vCPUs (AMD EPYC).", "r²SCAN+rVV10 single point of a molecule in the DFT code, with a search for lower electronic states, 5 runs (5 atoms): 54 to 77 s each on 8 vCPUs (AMD EPYC, AMD EPYC 9755, Intel Xeon).", "r²SCAN+rVV10 search for saddles and their ends in the DFT code, with the learned potential PET-MAD choosing the steps (109 atoms): 994 s on 16 vCPUs (Intel Xeon).", "rev-vdW-DF2 single point of a molecule in the DFT code, with a search for lower electronic states, 4 runs (5 atoms): 27 to 51 s each on 8 vCPUs (Intel Xeon).", "RPBE single point of a molecule in the DFT code, with a search for lower electronic states, 4 runs (5 atoms): 14 to 18 s each on 8 vCPUs (AMD EPYC 9755, Intel Xeon).", "HSE06-D3(BJ) single point of a molecule in the DFT code, with a search for lower electronic states, 3 runs (5 atoms): 10 to 11 s each on one H100.", "ωB97M-V single point of a molecule in the DFT code, with a search for lower electronic states, 3 runs (5 atoms): 13 to 15 s each on one H100.", "rev-vdW-DF2 single point, with a search for lower electronic states, 3 runs (104 atoms): 32 to 107 s each on 16 vCPUs (AMD EPYC, Intel Xeon).", "RPBE single point, with a search for lower electronic states, 3 runs (104 atoms): 19 to 32 s each on 16 vCPUs (AMD EPYC).", "HSE06-D3(BJ) single point, with a search for lower electronic states (104 atoms): 16 s on one H200.", "ωB97M-V single point, with a search for lower electronic states (104 atoms): 29 s on one H200.", "rev-vdW-DF2 single points on 4 structures in the DFT code, with a search for lower electronic states (109 atoms): 377 s on 16 vCPUs (Intel Xeon).", "RPBE single points on 4 structures in the DFT code, with a search for lower electronic states (109 atoms): 243 s on 16 vCPUs (Intel Xeon).", "HSE06-D3(BJ) single points on 4 structures in the DFT code, with a search for lower electronic states (109 atoms): 55 s on one H100.", "ωB97M-V single points on 4 structures in the DFT code, with a search for lower electronic states (109 atoms): 125 s on one H100.", "r²SCAN+rVV10 force constants by finite differences in the DFT code, 5 runs (104 to 109 atoms): 197 to 1,033 s each on 16 vCPUs (AMD EPYC, Intel Xeon, Intel Xeon Platinum 8375C).", "r²SCAN+rVV10 force constants by finite differences in the DFT code, 2 runs (5 atoms): 181 to 225 s each on 8 vCPUs (Intel Xeon).", "search for bound states with the learned potential PET-MAD and D3(BJ) (109 atoms): 146 s on 16 vCPUs (Intel Xeon).", "HSE06-D3(BJ) single point, with a search for lower electronic states, 2 runs (104 atoms): 127 to 380 s each on 16 vCPUs (AMD EPYC, Intel Xeon).", "ωB97M-V single point, with a search for lower electronic states, 2 runs (104 atoms): 360 to 997 s each on 16 vCPUs (AMD EPYC, Intel Xeon).", "search for low forms with the learned potential PET-MAD and D3(BJ) (104 atoms): 1,753 s on 16 vCPUs (AMD EPYC).", "r²SCAN+rVV10 relaxation of a molecule in the DFT code, with the learned potential OrbMol-v2 choosing the steps, 2 runs (5 atoms): 27 to 39 s each on 16 vCPUs (Intel Xeon).", "HSE06-D3(BJ) single point of a molecule in the DFT code, with a search for lower electronic states (5 atoms): 21 s on 16 vCPUs (AMD EPYC).", "ωB97M-V single point of a molecule in the DFT code, with a search for lower electronic states (5 atoms): 73 s on 16 vCPUs (Intel Xeon)."]}